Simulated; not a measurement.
{"property": "binding energies and charge levels of a defect pair", "host": "rutile SnO₂", "formula": "SnO2", "space_group": "P4_2/mnm", "defect": "Zn on a site of Sn next to Zn on a site of Sn", "symbol": "Zn_Sn–Zn_Sn", "method": "The defects' values and the gaps are calculated by DFT, and not measured. The main ones are the hybrid HSE06's, with PBE0's and r²SCAN's beside them where those were obtained. The program is the DFT code, a plane-wave PAW code, at 420 eV, with one mean-value k-point in each supercell. In every functional the cell is held at r²SCAN's lattice, and the host's sites and the distances between them are r²SCAN's. At each charge r²SCAN relaxed many starts in the small cell (sites, bonds made or broken, spins and random moves), and the best of those in the main cell. HSE06 then relaxed the best few at the charges that might be stable, with further starts where a carrier might settle on one atom. PBE0, whose gap is wider, relaxed HSE06's lowest states again. Charged cells have Kumagai and Oba's correction (Phys. Rev. B 89, 195205), by our own code, with the static permittivity. Band edges are the perfect crystal's in the same functional, a hybrid's from a coarse mesh plus r²SCAN's change to a fine one, and they aren't shifted to the measured gap. As a check of the size, r²SCAN's lowest structures were relaxed again in the large cell. There is no spin–orbit coupling, dispersion term or vibrational energy. Each run's spin is collinear and fixed. Open shells with no net spin were tried only on dangling bonds in a covalent crystal, or where some moments had turned over by themselves. Holes on separate anions were mostly tried only with parallel spins, so their net spin is undecided.", "known_error": "Against 60 measured levels of pairs, most of them in Si and none a deep one in an oxide, this method's HSE06 missed by 0.09 eV on average and by at most 0.42, so close levels or spins may be in the wrong order, and 14 of the 60 came out metastable or at or beyond a band's edge. Against 18 measured binding energies HSE06 missed by 0.21 eV on average and by at most 0.74, nearly always binding too strongly. Other functionals' values weren't checked against measurements. Levels in wide-gap oxides and nitrides are probably less sure, since they move with the share of exact exchange. The large cell moved about 95% of r²SCAN's levels and bindings by 0.09 eV or less, though it tends to move a layered host's further. Searching 61 defects again, with three times the random moves, found a lower state in HSE06 for 5 of them, by 0.2 to 0.5 eV, and at 7 of 183 stable charges.", "definitions": "The two parts are nearest neighbours of their kinds of site, and an interstitial lies beside its partner or on an atom beside it. A binding energy is the separate parts' energy less the pair's, so it's positive where they attract. At a fixed charge the parts share it in the cheapest way that their counted states allow, which may leave a hole (h⁺) or an electron (e⁻) to the crystal. At a given Fermi level each has its own stable charge, and electrons come and go at that level. A neutral defect is the lowest of its neutral state and its charged ones with their carriers given to the crystal, at the band's edge or self-trapped. Each charge has the lowest sites, shape and spin that were found for it, so a level may join states on unlike sites. Levels are thermodynamic. Stable charges, structures and unlabelled values are HSE06's. A level at or just beyond an edge is of a localised state, and may lie inside the real gap, above all where HSE06's is too narrow. Another functional's values are for the same charges, from its own valence band, and may lie outside its own gap. They're left out where no such state was obtained in it, or its lowest isn't counted. A state isn't counted if a carrier has over 30% of its weight spread on the far half of the atoms, so shallow, hydrogen-like levels are missing, and such a donor or acceptor shows as charged across the gap. Nor is one in which the host breaks down at an extreme charge, by joining its anions with more holes than the parts bring or by further atoms leaving their sites, though most that have a milder charge's shape do count, as do most pairs with v_O at +2. Such states weren't searched in full. A state's energy is its cell's less the perfect cell's, with its electrons exchanged at the valence band's top and no reservoir for its atoms. Its nearest atoms are in Å from its middle. An atom's moment is the spin in its share of the cell, which can be a neighbour's dangling bond's. A small v is a vacancy.", "notes_with_values_in_HSE06_unless_they_name_another_method": ["Some of these results are doubtful; see the notes after them."], "band_gap_eV": {"HSE06": 2.84, "PBE0": 3.55, "r2SCAN": 1.77}, "binding_energies": {"at_fixed_charge": [{"reaction": "Zn_Sn(+1) + Zn_Sn(+1) → Zn_Sn–Zn_Sn(+2)", "doubt": "Undecided, since in HSE06 it would move by -1.0 eV with the rearranged states that aren't counted.", "binding_eV": {"HSE06": 1.08, "PBE0": 1.06}}, {"reaction": "Zn_Sn(0) + Zn_Sn(0) → Zn_Sn–Zn_Sn(0)", "binding_eV": {"HSE06": 1.96, "PBE0": 1.94, "r2SCAN": 0.91, "r2SCAN_in_the_large_cell": 0.95}}, {"reaction": "Zn_Sn(-1) + Zn_Sn(0) → Zn_Sn–Zn_Sn(-1)", "binding_eV": {"HSE06": 1.68, "PBE0": 1.66, "r2SCAN": 0.83, "r2SCAN_in_the_large_cell": 0.79}}, {"reaction": "Zn_Sn(-1) + Zn_Sn(-1) → Zn_Sn–Zn_Sn(-2)", "binding_eV": {"HSE06": 1.0, "PBE0": 0.99, "r2SCAN": 0.19, "r2SCAN_in_the_large_cell": 0.18}}, {"reaction": "Zn_Sn(-2) + Zn_Sn(-1) → Zn_Sn–Zn_Sn(-3)", "binding_eV": {"HSE06": -0.02, "PBE0": -0.01, "r2SCAN": -0.25, "r2SCAN_in_the_large_cell": -0.25}}, {"reaction": "Zn_Sn(-2) + Zn_Sn(-2) → Zn_Sn–Zn_Sn(-4)", "binding_eV": {"HSE06": -1.52, "PBE0": -1.52, "r2SCAN": -1.51, "r2SCAN_in_the_large_cell": -1.48}}], "by_fermi_level_in_HSE06": [{"fermi_level": "the valence band's top", "reaction": "Zn_Sn(+2) + Zn_Sn(+2) + 2 e⁻ → Zn_Sn–Zn_Sn(+2)", "doubt": "Undecided, since in HSE06 it would move by -2.4 eV with the rearranged states that aren't counted.", "binding_eV": {"HSE06": 1.05}}, {"fermi_level": "mid-gap", "reaction": "Zn_Sn(-2) + Zn_Sn(-2) → Zn_Sn–Zn_Sn(-1) + 3 e⁻", "binding_eV": {"HSE06": 0.86}}, {"fermi_level": "the conduction band's bottom", "reaction": "Zn_Sn(-2) + Zn_Sn(-2) → Zn_Sn–Zn_Sn(-4)", "binding_eV": {"HSE06": -1.52}}], "between_neutral_defects_in_HSE06": {"binding_eV": {"HSE06": 1.96}, "with_their_carriers_in_the_crystal": []}, "further_apart_in_r2SCAN": {"charge": -4, "about": "Some pairings beyond nearest neighbours, on the nearest pair's kinds of site, each relaxed once at its spin, with no search. A negative energy means that it's bound more strongly.", "pairings": [{"sites_apart_Å": 4.76, "energy_above_the_nearest_pair_eV": {"r2SCAN": -0.53}}, {"sites_apart_Å": 4.76, "energy_above_the_nearest_pair_eV": {"r2SCAN": -0.49}}]}}, "stable_charges_in_HSE06": [2, 0, -1, -2, -3, -4], "charge_transition_levels": [{"transition": "(+2/0)", "above_valence_band_eV": {"HSE06": 0.05, "PBE0": 0.44}, "below_conduction_band_in_HSE06_eV": 2.79}, {"transition": "(0/-1)", "above_valence_band_eV": {"HSE06": 1.27, "PBE0": 1.65, "r2SCAN": 0.27, "r2SCAN_in_the_large_cell": 0.34}, "below_conduction_band_in_HSE06_eV": 1.57}, {"transition": "(-1/-2)", "above_valence_band_eV": {"HSE06": 1.66, "PBE0": 2.05, "r2SCAN": 0.82, "r2SCAN_in_the_large_cell": 0.78}, "below_conduction_band_in_HSE06_eV": 1.18}, {"transition": "(-2/-3)", "above_valence_band_eV": {"HSE06": 2.24, "PBE0": 2.63, "r2SCAN": 1.11, "r2SCAN_in_the_large_cell": 1.11}, "below_conduction_band_in_HSE06_eV": 0.6}, {"transition": "(-3/-4)", "above_valence_band_eV": {"HSE06": 2.73, "PBE0": 3.13, "r2SCAN": 1.94, "r2SCAN_in_the_large_cell": 1.9}, "below_conduction_band_in_HSE06_eV": 0.11}], "levels_of_metastable_charges_between": [{"transition": "(+2/+1)", "above_valence_band_eV": {"HSE06": 0.28}, "below_conduction_band_in_HSE06_eV": 2.57}], "parts_alone": {"Zn_Sn": {"stable_charges_in_HSE06": [2, 1, 0, -1, -2], "charge_transition_levels": [{"transition": "(+2/+1)", "above_valence_band_eV": {"HSE06": 0.02, "PBE0": 0.4}, "below_conduction_band_in_HSE06_eV": 2.83}, {"transition": "(+1/0)", "above_valence_band_eV": {"HSE06": 0.49, "PBE0": 0.88, "r2SCAN": -0.19, "r2SCAN_in_the_large_cell": -0.17}, "below_conduction_band_in_HSE06_eV": 2.35}, {"transition": "(0/-1)", "above_valence_band_eV": {"HSE06": 0.98, "PBE0": 1.38, "r2SCAN": 0.19, "r2SCAN_in_the_large_cell": 0.17}, "below_conduction_band_in_HSE06_eV": 1.86}, {"transition": "(-1/-2)", "above_valence_band_eV": {"HSE06": 1.23, "PBE0": 1.62, "r2SCAN": 0.67, "r2SCAN_in_the_large_cell": 0.68}, "below_conduction_band_in_HSE06_eV": 1.61}]}}, "states": [{"method": "HSE06", "charge": 2, "stable_for_fermi_levels_eV": [0.0, 0.05], "net_spin_μB": 2, "structure": "One Zn lies 0.69 Å from a 6-fold site of Sn, with 5 O at 1.85 to 2.27 Å. One Zn lies 0.67 Å from a 6-fold site of Sn, with 5 O at 1.85 to 2.30 Å. Those two atoms are 4.22 Å apart. Of the host's other atoms, these have drawn together: O–O from 2.61 to 1.21 Å. Of the host's other atoms, these have drawn apart: Sn–O from 2.06 to 2.97 Å and Sn–O from 2.06 to 3.07 Å. Its largest moments, in μB, are 0.94 on O, 0.93 on O, 0.93 on O and -0.93 on O. With opposed moments it may be a broken-symmetry stand-in, in which case the true spin state and the gaps to other spins may differ.", "energy_eV": {"HSE06": 5428.017}, "of_which_Kumagai_Oba_correction_eV": 0.204, "nearest_atoms": ["Zn 0.00 -0.01 -2.11", "Zn 0.00 0.01 2.11", "O -1.25 -1.26 -1.56", "O -1.24 -1.26 1.57", "O 1.32 -0.59 -3.32", "O -0.61 1.31 -3.32", "O -0.61 1.31 3.33", "O 1.32 -0.59 3.32", "O 0.01 0.80 0.01", "O 0.87 -0.04 -0.02", "O 1.80 1.81 1.59", "O 1.80 1.80 -1.57", "Sn 0.34 0.34 -4.84", "Sn 0.34 0.34 4.84"]}, {"method": "HSE06", "charge": 1, "stable_for_fermi_levels_eV": null, "net_spin_μB": 1, "structure": "One Zn lies 0.67 Å from a 6-fold site of Sn, with 5 O at 1.86 to 2.23 Å. One Zn lies 0.44 Å from a 6-fold site of Sn, with 6 O at 1.90 to 2.20 Å. Those two atoms are 4.17 Å apart. Of the host's other atoms, these have drawn together: O–O from 2.61 to 1.22 Å. Of the host's other atoms, these have drawn apart: Sn–O from 2.06 to 3.03 Å and Sn–O from 2.06 to 3.00 Å. Its largest moments, in μB, are -0.93 on O, 0.90 on O and 0.89 on O. With opposed moments it may be a broken-symmetry stand-in, in which case the true spin state and the gaps to other spins may differ.", "energy_eV": {"HSE06": 5428.292}, "of_which_Kumagai_Oba_correction_eV": -0.053}, {"method": "HSE06", "charge": 0, "stable_for_fermi_levels_eV": [0.05, 1.27], "net_spin_μB": 0, "structure": "One O lies between the sites, with 2 O at 1.40 to 1.44 Å. One Zn lies 0.43 Å from a 6-fold site of Sn, with 6 O at 1.92 to 2.45 Å. One Zn lies 0.40 Å from a 6-fold site of Sn, with 4 O at 1.91 to 2.12 Å. A 3-fold site of O is empty, 1.55 Å from the O, 2.39 Å from the Zn and 2.37 Å from the Zn.", "energy_eV": {"HSE06": 5428.112}, "of_which_Kumagai_Oba_correction_eV": 0, "nearest_atoms": ["O -0.70 0.74 -0.33", "Zn 1.62 0.97 -1.10", "Zn -1.20 -1.77 0.77", "O -1.75 0.03 -0.93", "O -0.48 2.08 -0.82", "O -2.76 -2.86 0.66", "O 2.73 -0.58 -0.93", "O 2.15 2.01 -2.64", "O -0.16 -2.31 2.32", "O -0.24 -2.26 -0.91", "O 2.04 1.86 0.66", "O -2.00 -0.44 2.22", "O 0.40 0.03 -2.60", "Sn 1.34 1.13 2.36", "O -2.74 2.04 0.69", "O 2.62 -0.46 2.23"], "next_state_found": {"method": "HSE06", "higher_by_eV": {"HSE06": 0.1}, "net_spin_μB": 2, "structure": "One O lies between the sites, with 1 O at 1.19 Å. One Zn lies on a 6-fold site of Sn, with 5 O at 1.95 to 2.17 Å. One Zn lies between the sites, with 4 O at 1.85 to 2.25 Å. A 6-fold site of Sn is empty, 1.50 Å from the O, 3.99 Å from the Zn and 1.27 Å from the Zn. A 3-fold site of O is empty, 1.30 Å from the O, 2.31 Å from the Zn and 2.97 Å from the Zn. The two empty sites are 2.06 Å apart. Its largest moments, in μB, are 1.06 on O and 0.78 on O."}}, {"method": "HSE06", "charge": -1, "stable_for_fermi_levels_eV": [1.27, 1.66], "net_spin_μB": 1, "structure": "One O lies between the sites, with 1 O at 1.31 Å and 1 Zn at 2.12 Å. One Zn lies on a 6-fold site of Sn, with 5 O at 1.97 to 2.12 Å. One Zn lies 0.56 Å from a 6-fold site of Sn, with 5 O at 1.90 to 2.36 Å. A 3-fold site of O is empty, 1.56 Å from the O, 2.28 Å from the Zn and 2.43 Å from the Zn. Its largest moments, in μB, are 0.59 on O and 0.32 on O.", "energy_eV": {"HSE06": 5429.381}, "of_which_Kumagai_Oba_correction_eV": 0.371, "nearest_atoms": ["O -0.96 0.21 -0.13", "Zn 1.48 1.29 -1.14", "Zn -0.94 -1.75 0.68", "O -1.84 -0.06 -1.06", "O 0.01 -2.12 2.29", "O -2.60 -2.68 0.57", "O 2.30 2.16 -2.71", "O -0.11 -2.20 -1.06", "O 2.19 2.05 0.62", "O 2.79 -0.31 -1.00", "O -0.13 2.64 -1.01", "O 0.43 0.23 -2.64", "Sn 1.46 1.33 2.31", "O -1.94 -0.27 2.21", "O -2.59 2.20 0.58", "O 2.72 -0.27 2.16", "O -0.14 2.58 2.17"], "next_state_found": {"method": "HSE06", "higher_by_eV": {"HSE06": 0.28}, "net_spin_μB": 1, "structure": "One O lies between the sites, with 1 O at 1.46 Å, 1 Zn at 2.06 Å and 1 Sn at 2.25 Å. One Zn lies 0.53 Å from a 6-fold site of Sn, with 6 O at 1.92 to 2.48 Å. One Zn lies on a 6-fold site of Sn, with 5 O at 1.97 to 2.11 Å. A 3-fold site of O is empty, 1.17 Å from the O, 2.33 Å from the Zn and 2.27 Å from the Zn. Its largest moments, in μB, are 0.93 on O."}}, {"method": "HSE06", "charge": -2, "stable_for_fermi_levels_eV": [1.66, 2.24], "net_spin_μB": 0, "structure": "One O lies between the sites, with 1 O at 1.46 Å, 1 Zn at 2.03 Å and 1 Sn at 2.20 Å. One Zn lies 0.34 Å from a 6-fold site of Sn, with 6 O at 1.94 to 2.44 Å. One Zn lies on a 6-fold site of Sn, with 5 O at 1.98 to 2.10 Å. A 3-fold site of O is empty, 1.19 Å from the O, 2.27 Å from the Zn and 2.27 Å from the Zn.", "energy_eV": {"HSE06": 5431.043}, "of_which_Kumagai_Oba_correction_eV": 1.05, "nearest_atoms": ["O -0.59 0.18 1.02", "Zn -1.08 -1.59 0.16", "Zn 1.35 1.23 -1.45", "O -1.71 -0.04 1.93", "O -0.15 -2.24 -1.42", "O -2.65 -2.74 0.29", "O 2.22 2.07 -3.02", "O 2.05 1.93 0.33", "O -0.23 2.57 -1.30", "O 0.34 0.20 -2.95", "Sn 1.18 1.11 1.94", "O -0.22 -2.30 1.93", "O 2.68 -0.38 -1.31", "O -2.08 -0.38 -1.37", "O -0.19 2.65 1.92", "O 0.39 0.15 3.58", "O 2.61 -0.39 1.87"], "next_state_found": {"method": "HSE06", "higher_by_eV": {"HSE06": 0.68}, "net_spin_μB": 2, "structure": "One Zn lies on a 6-fold site of Sn, with 6 O at 2.03 to 2.17 Å. One Zn lies on a 6-fold site of Sn, with 6 O at 2.00 to 2.28 Å. Those two atoms are 4.03 Å apart. Its largest moments, in μB, are 0.95 on O and 0.91 on O."}}, {"method": "HSE06", "charge": -3, "stable_for_fermi_levels_eV": [2.24, 2.73], "net_spin_μB": 1, "structure": "One Zn lies on a 6-fold site of Sn, with 6 O at 2.05 to 2.21 Å. One Zn lies on a 6-fold site of Sn, with 6 O at 2.01 to 2.15 Å. Those two atoms are 3.92 Å apart. Its largest moments, in μB, are 0.94 on O.", "energy_eV": {"HSE06": 5433.287}, "of_which_Kumagai_Oba_correction_eV": 2.045, "nearest_atoms": ["Zn -1.25 1.26 -0.82", "Zn 1.25 -1.26 0.82", "O 2.66 -2.70 0.83", "O -2.15 2.17 -2.43", "O 0.29 2.68 -0.76", "O 0.24 -2.13 -0.80", "O 2.12 -0.26 -0.80", "O -2.68 -0.28 -0.76", "O -0.28 0.29 -2.42", "O -2.14 2.15 0.88", "O 0.22 -2.12 2.47", "O 2.11 -0.24 2.47", "O -0.26 0.26 0.88"]}, {"method": "HSE06", "charge": -4, "stable_for_fermi_levels_eV": [2.73, 2.84], "net_spin_μB": 0, "structure": "One Zn lies on a 6-fold site of Sn, with 6 O at 2.01 to 2.20 Å. One Zn lies on a 6-fold site of Sn, with 6 O at 1.98 to 2.16 Å. Those two atoms are 3.55 Å apart.", "energy_eV": {"HSE06": 5436.02}, "of_which_Kumagai_Oba_correction_eV": 3.4, "nearest_atoms": ["Zn -1.12 1.13 -0.78", "Zn 1.12 -1.13 0.78", "O -0.27 0.27 0.82", "O -0.26 0.26 -2.48", "O 0.30 2.69 -0.83", "O -2.70 -0.29 -0.83", "O 2.16 -0.28 -0.87", "O 0.27 -2.16 -0.87", "O 0.25 -2.16 2.45", "O 2.16 -0.27 2.45", "O 2.64 -2.67 0.79", "O -2.14 2.15 0.84", "O -2.12 2.14 -2.46"]}], "search": {"charges_tried": [-6, -5, -4, -3, -2, -1, 0, 1, 2], "r2SCAN_relaxations_in_the_small_cell": 483, "r2SCAN_relaxations_in_the_main_cell": 59, "HSE06_relaxations": 52}, "host_crystal": {"lattice": "relaxed in r²SCAN", "primitive_cell_Å": ["0.0000 0.0000 3.2003", "4.7600 0.0000 0.0000", "0.0000 4.7600 0.0000"], "atoms_Å": ["Sn 0.0000 0.0000 0.0000", "Sn 2.3800 2.3800 1.6002", "O 1.4560 1.4560 0.0000", "O 3.3040 3.3040 0.0000", "O 0.9240 3.8361 1.6002", "O 3.8361 0.9240 1.6002"], "static_permittivity_in_r2SCAN_xx_yy_zz": [11.9, 11.9, 9.6], "supercells": {"small": {"atoms": 72, "nearest_image_Å": 9.6}, "main": {"atoms": 120, "nearest_image_Å": 12.4, "matrix": [[-2, 2, -1], [2, -1, -2], [-2, -2, 1]], "k_point": [0.188, -0.23, 0.25]}, "large": {"atoms": 288, "nearest_image_Å": 16.5}}}, "notes_on_the_results": {"notes_with_values_in_HSE06_unless_they_name_another_method": ["Zn_Sn–Zn_Sn(+2) has more bonds between the host's anions than at -4, so its further holes may be held by the rearranged host as much as by the defect.", "Zn_Sn–Zn_Sn(0) has more of the host's atoms off their sites than at -4, so its further carriers may be held by the rearranged host as much as by the defect.", "Zn_Sn–Zn_Sn(-1) has more of the host's atoms off their sites than at -4, so its further carriers may be held by the rearranged host as much as by the defect.", "Zn_Sn–Zn_Sn(-2) has more of the host's atoms off their sites than at -4, so its further carriers may be held by the rearranged host as much as by the defect.", "Zn_Sn–Zn_Sn(-4) has a charge correction of 3.4 eV, so its energy is less sure.", "Zn_Sn–Zn_Sn(+1) has a state in which atoms of the host have joined or left their sites to take the further holes, which isn't counted. It would lie under the less positive charges for a Fermi level below 0.98 eV.", "Zn_Sn–Zn_Sn(+2) has a state in which atoms of the host have joined or left their sites to take the further holes, which isn't counted. It would lie under the less positive charges for a Fermi level below 0.12 eV. The state that is given lies 0.15 eV above it.", "Zn_Sn(+2) has a state in which atoms of the host have joined or left their sites to take the further holes, which isn't counted. It would lie under the less positive charges for a Fermi level below 1.04 eV. The state that is given lies 1.64 eV above it."]}, "run_times": ["search of many r²SCAN relaxations, four at a time, in the small cell, 11 runs (72 atoms): 579 to 2,188 s each on 16 vCPUs (AMD EPYC, Intel Xeon).", "r²SCAN relaxation, in the main cell, 62 runs: 37 to 432 s each on 8 vCPUs (AMD EPYC, Intel Xeon).", "HSE06 band edges, in the primitive cell (6 atoms): 9 s on 32 vCPUs (AMD EPYC).", "r²SCAN band edges, in the primitive cell, 2 runs (6 atoms): 8 s each on 32 vCPUs (AMD EPYC).", "HSE06 relaxation, in the main cell, 53 runs: 6 to 31 s each on one H100.", "r²SCAN relaxation, in the large cell, 7 runs: 4 to 11 s each on one H100.", "PBE0 relaxation, in the main cell, 7 runs: 5 to 11 s each on one H100.", "PBE0 band edges, in the primitive cell (6 atoms): 8 s on 32 vCPUs (AMD EPYC)."]}